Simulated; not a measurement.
{"formula": "LaNiSb", "space_group": "P-6m2", "property": "Mössbauer parameters", "of": {"nucleus": "121Sb"}, "method": {"name": "r²SCAN", "program": "dft", "known_error": "In our tests its isomer shifts missed 16 measured ones by 0.5 mm/s on average, and its quadrupole couplings missed 83 measured ones of various elements, three of them Sb's, by 10% in the median."}, "notes": ["The parameters are for atoms at rest. Velocities are for the γ ray of 37.13 keV. The coupling is eQVzz, for the ground level's tabulated quadrupole moment Q of −543 mb (Stone, IAEA, INDC(NDS)-0833, 2021).", "The isomer shift is against InSb, from the density at the nucleus by a straight line that is fitted to the measured shifts of 16 sites. In our tests that line put InSb itself at +0.47 mm/s, and not at zero. How well it ranks similar crystals hasn't been tested.", "Spin–orbit coupling is left out, which can move the gradients at and beside Sb. In our tests it moved some heavy elements' by next to nothing, and Bi's in Bi₂Se₃ by over half."], "caution": "The crystal's structure or ground state is in some doubt; see the notes after the results.", "values": {"sites": {"Sb": {"isomer_shift_mm_per_s": 2.14, "quadrupole_coupling_mm_per_s": 2.02, "Vzz_1e21_V_per_m2": -4.61, "asymmetry": 0, "Vzz_axis": "along c"}}}, "structure": {"cell": {"a": 4.386, "c": 4.303}, "sites": [["La", "1a", 0, 0, 0], ["Ni", "1d", "1/3", "2/3", 0.5], ["Sb", "1f", "2/3", "1/3", 0.5]], "relaxed_in": "r²SCAN", "starting_structure": "a guess, made by putting other elements into another crystal's structure, and relaxing or resizing it with learned potentials"}, "ground_state": {"method": "r²SCAN", "program": "dft", "energy_above_hull_meV_per_atom": 69, "magnetic_order": "none"}, "notes_on_the_results": {"notes": ["By Löwdin's projections, Sb's valence shell holds 1.51 s and 3.87 p electrons, of which the p orbital along the axis of Vzz holds 1.33 electrons, and the two across it 1.27 each on average. These counts move charge from anions to cations, so they compare only between sites with like neighbours, and to about 0.03 electron. In our tests an imbalance of under 0.2 electron followed the gradient poorly. In a few test crystals an s electron was worth about −19 mm/s of shift, and a p electron +1.", "The remaining notes are on the crystal's structure and ground state.", "Another structure of this formula, one from the Materials Project in space group P6_3/mmc, lies 15 meV per atom below the crystal."]}, "run_times": {"this_property": ["r²SCAN single point with electric field gradients (3 atoms, 26×26×26 k-mesh): 25 s on 16 vCPUs (Intel Xeon).", "r²SCAN single point with electric field gradients (3 atoms, 19×19×19 k-mesh): 50 s on 4 vCPUs (Intel Xeon).", "r²SCAN single point (3 atoms, 3,600 k-points): 48 s on 4 vCPUs (Intel Xeon).", "Together these used 13 vCPU-minutes."]}}